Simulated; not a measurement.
{"formula": "La2MgAg3In4", "space_group": "P-4m2", "property": "electric field gradients and quadrupole couplings", "method": {"name": "r²SCAN", "program": "dft", "known_error": "In our tests on 74 crystals, 83 quadrupole couplings of various elements lay typically 10% from the measured ones, and within 25% four times in five, though small ones can be far off."}, "notes": ["The gradients are for atoms at rest. Vzz is the tensor's principal value of largest size. A coupling is the size of eQVzz/h, for the isotope's tabulated quadrupole moment Q (Stone, IAEA, INDC(NDS)-0833, 2021). A site's number counts its element's sites in the structure's order.", "Spin–orbit coupling is left out, which can move the gradients at and beside In. In our tests it moved some heavy elements' by next to nothing, and Bi's in Bi₂Se₃ by over half."], "caution": "Some of these results are doubtful; see the notes after them.", "structure": {"cell": {"a": 4.555, "c": 11.977}, "sites": [["La", "2g", 0, 0.5, 0.2543], ["Mg", "1a", 0, 0, 0], ["Ag", "1b", 0.5, 0.5, 0], ["Ag", "2g", 0, 0.5, 0.636], ["In", "1c", 0.5, 0.5, 0.5], ["In", "1d", 0, 0, 0.5], ["In", "2g", 0, 0.5, 0.8591]], "relaxed_in": "r²SCAN", "starting_structure": "a calculated one from the Alexandria database"}, "values": {"sites": {"La": {"Vzz_1e21_V_per_m2": 6.85, "asymmetry": 0.18, "isotope": "139La", "quadrupole_coupling_size_MHz": 34.1, "highest_NQR_line_MHz": 7.29}, "Mg": {"Vzz_1e21_V_per_m2": -0.7, "asymmetry": 0.0, "isotope": "25Mg", "quadrupole_coupling_size_MHz": 3.36, "highest_NQR_line_MHz": 1.01}, "Ag1": {"Vzz_1e21_V_per_m2": -2.38, "asymmetry": 0.0}, "Ag2": {"Vzz_1e21_V_per_m2": 0.29, "asymmetry": 0.91}, "In1": {"Vzz_1e21_V_per_m2": -7.32, "asymmetry": 0.0, "Vzz_axis": "along c", "isotope": "115In", "quadrupole_coupling_size_MHz": 137, "highest_NQR_line_MHz": 22.8}, "In2": {"Vzz_1e21_V_per_m2": -7.76, "asymmetry": 0.0, "Vzz_axis": "along c", "isotope": "115In", "quadrupole_coupling_size_MHz": 145, "highest_NQR_line_MHz": 24.1}, "In3": {"Vzz_1e21_V_per_m2": -2.91, "asymmetry": 0.09, "Vzz_axis": "at right angles to c", "isotope": "115In", "quadrupole_coupling_size_MHz": 54.3, "highest_NQR_line_MHz": 9.04}}}, "ground_state": {"method": "r²SCAN", "program": "dft", "energy_above_hull_meV_per_atom": 46, "magnetic_order": "none"}, "notes_on_the_results": {"notes": ["By Löwdin's projections, In1's p orbital along the axis of Vzz holds 0.94 electrons, and the two across it 0.74 each on average; In2's p orbital along the axis of Vzz holds 0.94 electrons, and the two across it 0.74 each on average; In3's p orbital along the axis of Vzz holds 1.02 electrons, and the two across it 0.94 each on average. These counts move charge from anions to cations, so they compare only between sites with like neighbours, and to about 0.03 electron. In our tests such counts followed large changes of a gradient, but not always those of about 10%.", "At La, Mg, Ag1 and Ag2, a coarser mesh of k-points may change the gradient by up to a quarter, or by 0.04 × 10²¹ V/m² where it is small.", "Where the asymmetry is near 1, Vzz's sign and axis say little."]}, "run_times": {"this_property": ["r²SCAN single point with electric field gradients, 2 runs (10 atoms): 18 s (768 k-points) and 33 s (1,620 k-points) on 16 vCPUs.", "r²SCAN single point (10 atoms, 384 k-points): 48 s on 4 vCPUs (AMD EPYC).", "Together these used 17 vCPU-minutes."]}}